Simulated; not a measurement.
{"formula": "Na4CeDy3S8", "space_group": "R-3m", "property": "band gap", "method": {"name": "HSE06, without phonons or spin–orbit coupling", "program": "our DFT code", "known_error": "We have no test on such magnets, and in our tests on 44 magnetic insulators of 3d metals HSE06 missed the measured gap by 0.7 eV on average."}, "notes": ["Whether the gap is direct is left open, since the calculated cell is nearly 4 copies of a smaller one, whose bands it folds together.", "Real 4f levels can lie within the gap, and absorb light below it.", "The remaining notes are on the crystal's structure and ground state.", "Dy is calculated as trivalent, with its 4f electrons held in the core, so their moment and levels are left out. Its PAW file is pslibrary's, regenerated with an added f projector that was set by agreement with VASP.", "r²SCAN leaves the 4f electron of trivalent Ce at the Fermi level, which can make an insulator a metal. A partly filled 4f shell has several states in r²SCAN, and a calculation can end in one that is up to 0.1 eV per atom above the lowest.", "r²SCAN can choose the wrong magnetic order, or give one to a crystal that really has none."], "caution": "The crystal's structure or ground state is in some doubt; see the notes after the results.", "values": {"band_gap_eV": 2.77, "gap_type": null, "least_direct_gap_eV": null}, "structure": {"cell": {"a": 8.04, "c": 19.85}, "sites": [["Na", "3a", 0, 0, 0], ["Na", "9e", 0.5, 0, 0], ["Ce", "3b", 0, 0, 0.5], ["Dy", "9d", 0.5, 0, 0.5], ["S", "6c", 0, 0, 0.2424], ["S", "18h", 0.1621, 0.8379, 0.0898]], "relaxed_in": "r²SCAN", "starting_structure": "a calculated one from the Alexandria database"}, "ground_state": {"method": "r²SCAN", "program": "our DFT code", "energy_above_hull_meV_per_atom": 6, "band_gap_eV": 0.69, "magnetic_order_without_the_4f_moments_of_Dy": "ferromagnetic", "kind_of_order_is_decided_in_this_method": false}, "notes_on_the_results": {"notes": ["The remaining notes are on the crystal's structure and ground state.", "The magnetic order is undecided, since the lowest states are too close to rank with confidence."]}, "run_times": {"this_property": ["Our DFT code, HSE06 single point with band energies (16 atoms, 3×3×3 k-mesh, bands at 4 k-points, spin-polarised): 4.0 min on 16 vCPUs (Intel Xeon)."]}}